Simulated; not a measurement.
{"film": "amorphous SiOₓ with x = 1.5", "gas": "Ar", "method": "Plane-wave PAW DFT in VASP 6.6.1, at Γ, in fixed periodic cells with one neutral molecule or atom of the gas. The learned potential PET-MAD-S 1.6, with D3, proposed the sites and paths, and chose the optimiser's steps. Any structure here was then relaxed on r²SCAN+rVV10's own forces, with a cutoff of 400 eV and VASP's standard PAW datasets for most non-metals. Those settings also gave the vibrations, and leave multiple bonds such as N₂'s about 1% too long. Energies are single points at those structures, with more accurate datasets and a cutoff of 600 eV, in r²SCAN+rVV10, rev-vdW-DF2, PBE0-D3(BJ) and r²SCAN. The last lacks long-range dispersion, and any of them may prefer another site or path than the first's. Spin is assumed to be absent. Energies have no zero-point or thermal term, unless they say so.", "cells": "The film is modelled by 5 periodic cells, with no surface, which were chosen from 12 for a low energy and a wide gap. Each was built from chosen groups, with no dangling bond, by Wooten, Winer and Weaire's bond switching on our own rough springs, at a chosen 2.2 g/cm³, so its chemistry is assumed, and a deposited film has more defects. The learned potential PET-MAD-S 1.6 then relaxed each, with or without a brief anneal, and kept whichever of 60 or more local disturbances lowered it, and r²SCAN+rVV10 relaxed it to zero stress. This case tried 5 of them, with their atoms relaxed again in VASP.", "check_against_measurements": "This case has no verdict of its own. r²SCAN+rVV10's medians, with zero-point energy, were compared with measurements by marks that were set beforehand. For He, Ne, H₂, O₂, Ar and N₂ in plain, melt-quenched amorphous SiO₂ they're 0.07 eV from silica glass's heats of solution on average, and five bind too strongly. That passes the mark of 0.1 eV, but is 64% of their mean size, so it shows little more than that they're small. SiO₂ of ordinary density that was built by bond switching does the same.", "known_errors": "These are in r²SCAN+rVV10, with percentages of the values' mean size. A case's cells scatter by 0.12 eV (33%) on average, as a standard deviation, so a median of five is itself rough. In cells of 22 films, nearly all of light elements, eight k-points, relaxing at the final settings, or single points in a second code (our DFT code) each moved the value by at most 0.006 eV (under 2%) on average, as did eight copies of the cell with one molecule, in the learned potential. A harder search from another seed found a site more than 0.05 eV lower in 1 of 30 cells, by 0.38 eV (57% of that one).", "film_alone": {"atoms_in_a_cell": {"Si": 44, "O": 66}, "density_g_per_cm3": 2.21, "median_gap_at_Γ_eV": {"r²SCAN+rVV10": 3.02, "rev-vdW-DF2": 2.71, "PBE0-D3(BJ)": 4.58, "r²SCAN": 3.06}}, "definitions": "A cell's energy of solution is that of moving one molecule or atom from the vacuum to the lowest site found in that cell, and is negative where it binds. The gas has to stay whole, with no new covalent bond, though it may bind to a metal's ion, and H₂O, NH₃, HF and H₂ to any cation. The potential relaxed it from dozens of starts in each cell, and r²SCAN+rVV10 from the lowest few of those. A real film also has rare sites that cells so small lack, which could hold the first of a gas more tightly. The gas's vibrations are harmonic, with the film held. One whose force constant is negative or under 0.05 eV/Å² is listed as soft, and is raised to that wherever it's used. The film's strain energy is that of its atoms as they stand, with the gas taken away, minus the relaxed film's. Two of the film's atoms count as bonded up to 0.33 Å beyond their covalent radii's sum, but not a metal to a metal, Si or Ge, nor two cations that only share an edge. A bond is listed as broken or made only if their distance also changes by more than 0.5 Å.", "cells_with_a_value": 5, "median_energy_of_solution_eV": {"r²SCAN+rVV10": -0.26, "rev-vdW-DF2": -0.2, "PBE0-D3(BJ)": -0.21, "r²SCAN": -0.05}, "methods_with_dispersion_agree": {"on_the_sign": true, "spread_eV": 0.06, "as_a_percent_of_r²SCAN+rVV10's": 23}, "r²SCAN+rVV10's_median_with_the_gas's_zero-point_energy_eV": -0.25, "by_cell": {"cell 1": {"energy_above_the_free_gas_eV": {"r²SCAN+rVV10": -0.26, "rev-vdW-DF2": -0.22, "PBE0-D3(BJ)": -0.21, "r²SCAN": -0.05}, "r²SCAN+rVV10": {"zero-point_energy_above_the_free_gas's_eV": 0.01, "gas's_wavenumbers_per_cm": [40, 60, 90], "nearest_contacts_Å": "Ar···O 3.13, Ar···O 3.21, Ar···O 3.30, Ar···O 3.33, Ar···O 3.35, Ar···O 3.39", "gas's_Bader_charge": 0.0, "from_its_centre_to_the_untouched_film's_nearest_atom_Å": 3.1, "film's_largest_move_Å": "O 0.04", "film's_strain_energy_eV": 0.0, "film's_bonds_changed": "none", "film's_atoms_within_4_Å_of_that_centre": "O -1.72 -1.85 -1.85; O 0.35 2.09 2.41; O -1.82 1.89 -2.00; O 2.00 -2.49 0.96; O 3.09 0.60 -1.14; O 2.47 2.18 0.81; O 0.33 -2.01 2.90; Si 1.31 3.05 1.56; O -2.92 -0.27 2.32; Si -1.26 1.17 -3.36; Si 0.88 -3.15 1.92; Si -1.45 -1.16 -3.31; O -0.30 -3.73 1.01; Si 0.53 1.17 3.75; O 0.39 3.91 0.55; Si 3.34 2.07 -0.54"}}, "cell 2": {"energy_above_the_free_gas_eV": {"r²SCAN+rVV10": -0.26, "rev-vdW-DF2": -0.19, "PBE0-D3(BJ)": -0.19, "r²SCAN": -0.04}, "r²SCAN+rVV10": {"zero-point_energy_above_the_free_gas's_eV": 0.01, "gas's_wavenumbers_per_cm": [60, 70, 90], "nearest_contacts_Å": "Ar···O 3.14, Ar···O 3.15, Ar···O 3.20, Ar···O 3.29, Ar···O 3.39, Ar···O 3.41", "gas's_Bader_charge": 0.0, "from_its_centre_to_the_untouched_film's_nearest_atom_Å": 3.08, "film's_largest_move_Å": "O 0.07", "film's_strain_energy_eV": 0.01, "film's_bonds_changed": "none", "film's_atoms_within_4_Å_of_that_centre": "O -2.43 -1.20 -1.58; O 1.09 2.95 -0.06; O -0.21 -0.85 3.08; O 2.28 -0.86 2.21; O -1.11 2.91 1.34; O 1.62 -2.72 -1.29; O 2.05 -0.55 -2.73; O -0.22 -1.87 -2.98; O 0.41 1.46 -3.24; Si 1.27 -0.28 3.34; O -1.98 2.06 -2.19; Si -1.65 -1.09 -3.01; Si 1.37 -2.02 -2.72; O 2.66 1.88 -1.83; Si -1.20 1.21 -3.35; O -2.66 0.02 2.66; O 1.25 1.33 3.30; Si 1.97 1.04 -3.04; O -3.79 0.07 0.31; Si 2.63 2.88 -0.56; Si 0.17 3.84 0.93"}}, "cell 3": {"energy_above_the_free_gas_eV": {"r²SCAN+rVV10": -0.26, "rev-vdW-DF2": -0.19, "PBE0-D3(BJ)": -0.2, "r²SCAN": -0.04}, "r²SCAN+rVV10": {"zero-point_energy_above_the_free_gas's_eV": 0.01, "gas's_wavenumbers_per_cm": [50, 50, 100], "nearest_contacts_Å": "Ar···O 3.06, Ar···O 3.12, Ar···O 3.35, Ar···O 3.41, Ar···O 3.43, Ar···O 3.48", "gas's_Bader_charge": 0.0, "from_its_centre_to_the_untouched_film's_nearest_atom_Å": 3.01, "film's_largest_move_Å": "O 0.08", "film's_strain_energy_eV": 0.01, "film's_bonds_changed": "none", "film's_atoms_within_4_Å_of_that_centre": "O 0.73 -2.48 -1.63; O -0.89 1.96 2.26; O 2.41 2.33 0.12; O -2.99 0.74 -1.45; O -1.49 -3.08 -0.19; O 1.29 -1.40 2.91; O -1.05 1.53 -2.99; Si 0.54 1.81 3.05; O 1.23 0.21 -3.44; O 1.27 2.58 -2.33; O -2.69 2.50 0.43; O -3.36 -1.55 0.78; Si 0.48 1.66 -3.42; Si -0.41 -3.60 -1.27; Si 2.65 2.36 -1.49; O 2.94 -2.50 -0.18; Si -2.41 0.65 -2.95; Si 2.35 -2.64 -1.69; Si -1.78 3.14 1.58; Si 2.28 2.74 1.70; O -2.07 -0.91 -3.29"}}, "cell 4": {"energy_above_the_free_gas_eV": {"r²SCAN+rVV10": -0.31, "rev-vdW-DF2": -0.28, "PBE0-D3(BJ)": -0.28, "r²SCAN": -0.11}, "r²SCAN+rVV10": {"zero-point_energy_above_the_free_gas's_eV": 0.01, "gas's_wavenumbers_per_cm": [30, 40, 60], "nearest_contacts_Å": "Ar···O 3.38, Ar···O 3.40, Ar···O 3.50, Ar···O 3.52, Ar···O 3.55, Ar···O 3.59", "gas's_Bader_charge": 0.0, "from_its_centre_to_the_untouched_film's_nearest_atom_Å": 3.36, "film's_largest_move_Å": "O 0.02", "film's_strain_energy_eV": 0.0, "film's_bonds_changed": "none", "film's_atoms_within_4_Å_of_that_centre": "O -0.35 -1.32 3.09; O 1.58 -2.57 -1.58; O 0.93 2.64 2.11; O -0.98 -2.46 -2.32; O -3.03 -0.97 -1.57; O -1.73 2.26 2.18; O 0.70 3.37 -1.04; Si -0.33 2.15 3.03; O 3.47 -0.90 -1.28; O -2.41 -2.71 1.31; O 2.85 -2.50 0.76; Si 0.25 0.02 3.87; O 3.00 0.96 2.33; O 2.85 2.70 0.40; Si 3.02 -2.40 -0.85"}}, "cell 5": {"energy_above_the_free_gas_eV": {"r²SCAN+rVV10": -0.24, "rev-vdW-DF2": -0.2, "PBE0-D3(BJ)": -0.21, "r²SCAN": -0.06}, "r²SCAN+rVV10": {"zero-point_energy_above_the_free_gas's_eV": 0.01, "gas's_wavenumbers_per_cm": [40, 50, 70], "nearest_contacts_Å": "Ar···O 3.27, Ar···O 3.28, Ar···O 3.33, Ar···O 3.34, Ar···O 3.41, Ar···O 3.56", "gas's_Bader_charge": 0.0, "from_its_centre_to_the_untouched_film's_nearest_atom_Å": 3.26, "film's_largest_move_Å": "O 0.03", "film's_strain_energy_eV": 0.0, "film's_bonds_changed": "none", "film's_atoms_within_4_Å_of_that_centre": "O 2.15 -1.31 2.10; O 1.43 1.00 -2.78; O -3.07 1.26 -0.34; O -0.03 -3.26 -0.74; O -1.29 3.16 0.08; O -1.88 -2.10 -2.18; O 3.24 -0.55 -1.69; O -0.02 3.06 -2.24; O 0.53 -3.32 1.77; Si -0.59 -3.07 -2.23; Si 1.26 -2.41 2.90; O 0.49 -2.36 -3.19"}}}, "run_times": ["r²SCAN+rVV10 relaxation and vibrations of the free gas, in VASP (1 atoms): 98 s on 16 vCPUs (Intel Xeon).", "single points in r²SCAN+rVV10, then rev-vdW-DF2, then r²SCAN, then PBE0-D3(BJ), in VASP, 16 runs (1 to 111 atoms): 177 to 1,913 s each on 16 vCPUs (AMD EPYC, Intel Xeon).", "r²SCAN+rVV10 relaxation of the film alone, in VASP, 9 runs (110 atoms): 192 to 923 s each on 16 vCPUs (AMD EPYC, Intel Xeon).", "the search for sites and paths with the learned potential PET-MAD-S 1.6, 5 runs (111 atoms): 987 to 3,094 s each on 16 vCPUs (AMD EPYC, Intel Xeon).", "r²SCAN+rVV10 relaxation of the gas at a site, in VASP, 18 runs (111 atoms): 148 to 703 s each on 16 vCPUs (AMD EPYC, Intel Xeon).", "r²SCAN+rVV10 search for the saddle at a top, in VASP, 12 runs (111 atoms): 229 to 1,101 s each on 16 vCPUs (AMD EPYC, Intel Xeon).", "r²SCAN+rVV10 relaxations from both sides of the highest top, in VASP, 5 runs (111 atoms): 958 to 1,689 s each on 16 vCPUs (AMD EPYC).", "single points in r²SCAN+rVV10, in VASP, 10 runs (110 atoms): 220 to 520 s each on 16 vCPUs (AMD EPYC, Intel Xeon).", "r²SCAN+rVV10 vibrations of the gas in the held film, in VASP, 10 runs (111 atoms): 353 to 701 s each on 16 vCPUs (AMD EPYC, Intel Xeon)."]}